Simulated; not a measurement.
{"molecule": "CH3CF2", "what": "The cross section and rate for the ionisation of 1,1-difluoroethyl radical by electrons, with its polarisability, in the gas", "formula": "C2H3F2", "smiles": "F[C](F)C", "about": "Each species is calculated as one molecule in vacuum, in its lowest form found. Molecules are chosen to fill series, and some have never been made.", "series": ["The ions of fluoroethyl radicals, in the gas"], "method": {"structure": "The lowest form found of the neutral, a doublet, from starts that the learned potential OrbMol-v2 proposed. It was relaxed in ωB97X-D3(BJ), in PySCF.", "cross_section": "The binary-encounter-Bethe (BEB) model of Kim and Rudd (Phys. Rev. A 50, 3954), a formula with no fitted constant, on the binding and kinetic energies of Hartree–Fock orbitals from PySCF 2.15.1. Those are in def2-TZVP. The level with the largest share (99%) of the orbital that ωB97X-D3(BJ)'s ion lacks is moved to ωB97M-V's vertical ionisation energy, as is any that lies above that, and the others keep Hartree–Fock's energies, which are often too deep. The rates depend strongly on those levels, so they're rougher than the peak. It's the total over all the ions that a collision gives, but leaves out excitation followed by autoionisation. Orbitals of like energies are listed together.", "on_G₀W₀'s_levels": "The same sum, on ωB97X-D3(BJ)'s orbitals in that basis, with their binding energies from PySCF's G₀W₀ (density-fitted, by analytic continuation), and with no level moved. Each estimates a band of the photoelectron spectrum, without spin–orbit coupling, though beyond about 20 eV a real band often breaks up into satellites. Levels that DFT puts deeper than 40 eV only keep DFT's energies, and are marked so. A level's make-up is Löwdin's, in the free atoms' orbitals. Each spin has levels of its own, which only roughly stand for the ion's multiplets.", "dipole_and_polarisability": "ωB97M-V without its VV10 term, in PySCF, with all electrons in x2c-TZVPPall and diffuse functions. The polarisability is the electronic part alone, from the dipole in small static fields."}, "checks_against_measurements": ["On 13 measured peak cross sections of main-group molecules (etchants, CO2 and halides of Si, Ga, Ge and Sn), BEB on Hartree–Fock's levels is off by a mean of 1.54 Å² (20.6%), and it misses the limits that were set beforehand (20% in values, 50% in their differences, and 85% of those with the right sign). Its mean signed error is -9.8%, and its largest is 3.71 Å². Its differences between related molecules are 38% off, and 10 of the 11 that are clearly not zero have the right sign. On those 13, BEB on G₀W₀'s levels is off by 22.7%, and misses the limits too. On 7 more (alcohols, oxides of nitrogen and C2H2), which are too few to judge, the two are off by 12.5% and 20.6%, or 16.1% and 19.5% with a rough value for SiMe4.", "The rates, and the cross sections away from the peak, aren't checked.", "On 240 measured photoelectron bands up to 20 eV, of 50 small closed-shell molecules with no metal (matched in order), G₀W₀ is off by a mean of 0.24 eV (1.6%) and at most 1.0 eV, which passes the limit of 3% that was set beforehand. On 58 measured first bands of closed shells, many with heavy atoms, G₀W₀ is off by a mean of 0.15 eV (1.3%) and at most 0.5 eV, which passes the limit of 3% that was set beforehand. Radicals' aren't checked.", "On 16 measured polarisabilities (of hydrides, halides, three metallocenes and OsO4), ωB97M-V is off by a mean of 0.31 Å³ (3.6%), which passes the limit of 6% that was set beforehand, as do its trends. It had no case like this one, so this counts as unchecked."], "vertical_ionisation_energy_eV": {"ωB97M-V": 9.06, "PBE0-D3(BJ)": 9.27, "r²SCAN-D4": 9.18, "B2GP-PLYP-D3(BJ)": 9.23, "CCSD(T)": 9.21}, "Hartree–Fock_orbitals_[binding_eV,kinetic_eV,electrons]": [[11.0, 57.7, 1, "moved to the ionisation energy"], [15.6, 49.7, 2], [15.8, 34.0, 2], [16.0, 38.4, 1], [16.7, 49.0, 1], [17.6, 88.1, 3], [18.7, 87.4, 1], [19.3, 72.8, 1], [20.2, 66.3, 2], [21.1, 66.6, 1], [21.1, 76.3, 2], [23.6, 71.5, 1], [24.4, 65.9, 1], [28.2, 42.8, 1], [28.9, 47.0, 1], [43.8, 105.7, 2], [45.5, 96.0, 2], [308.1, 436.0, 4], [716.2, 1013.4, 4]], "BEB_cross_section_Å²": {"10 eV": 0.0525, "12 eV": 0.169, "15 eV": 0.322, "20 eV": 1.05, "30 eV": 2.96, "50 eV": 5.06, "70 eV": 5.86, "100 eV": 6.15, "200 eV": 5.42, "500 eV": 3.46, "1000 eV": 2.18}, "its_peak": {"eV": 101, "Å²": 6.15}, "BEB_rate_coefficient_for_Maxwellian_electrons_m³_per_s": {"kT = 2 eV": {"value": 8.2e-17, "with_the_methods'_highest_and_lowest_ionisation_energies": [7.2e-17, 8.2e-17]}, "kT = 3 eV": {"value": 6.2e-16, "with_the_methods'_highest_and_lowest_ionisation_energies": [5.8e-16, 6.2e-16]}, "kT = 5 eV": {"value": 4.5e-15, "with_the_methods'_highest_and_lowest_ionisation_energies": [4.3e-15, 4.5e-15]}, "kT = 10 eV": {"value": 2.9e-14, "with_the_methods'_highest_and_lowest_ionisation_energies": [2.9e-14, 2.9e-14]}}, "on_G₀W₀'s_levels": {"G₀W₀_levels_[binding_eV,kinetic_eV,electrons,make-up]": [[9.4, 60.5, 1, "56% C 2p, 25% F 2p"], [14.5, 63.8, 2, "48% F 2p, 36% C 2p"], [14.9, 64.6, 2, "54% F 2p, 26% C 2p"], [15.2, 41.4, 1, "48% C 2p, 26% H 1s"], [15.4, 84.4, 1, "90% F 2p"], [15.5, 45.2, 1, "44% C 2p, 28% F 2p"], [15.7, 72.3, 1, "69% F 2p"], [15.9, 64.1, 1, "60% F 2p, 26% C 2p"], [16.4, 79.0, 1, "83% F 2p"], [17.5, 63.9, 1, "68% F 2p, 26% C 2p"], [18.1, 59.0, 2, "52% F 2p, 32% C 2p"], [18.5, 61.1, 1, "60% F 2p, 33% C 2p"], [19.4, 77.4, 2, "74% F 2p"], [21.8, 72.4, 2, "53% F 2p"], [25.3, 45.2, 2, "52% C 2s, 21% H 1s"], [38.0, 106.4, 2, "83% F 2s"], [39.5, 95.0, 2, "74% F 2s"], [282.0, 435.6, 4, "100% C 1s", "DFT's"], [674.5, 1012.8, 4, "100% F 1s", "DFT's"]], "BEB_cross_section_Å²": {"10 eV": 0.0301, "12 eV": 0.134, "15 eV": 0.296, "20 eV": 1.32, "30 eV": 3.5, "50 eV": 5.77, "70 eV": 6.62, "100 eV": 6.89, "200 eV": 6.04, "500 eV": 3.84, "1000 eV": 2.41}, "its_peak": {"eV": 99, "Å²": 6.89}, "BEB_rate_coefficient_for_Maxwellian_electrons_m³_per_s": {"kT = 2 eV": 7.3e-17, "kT = 3 eV": 6.4e-16, "kT = 5 eV": 5.1e-15, "kT = 10 eV": 3.4e-14}, "agreement": "Its first level, at 9.38 eV, is 4% above ωB97M-V's vertical ionisation energy. Its peak is 12% above that on Hartree–Fock's levels, and its rate at kT = 3 eV is 4% above theirs."}, "in_ωB97M-V": {"dipole_moment_D": 2.03, "mean_polarisability_Å³": 4.38}, "atoms_in_ωB97X-D3(BJ)_Å": "F 0.000 0.000 0.000; C -0.545 1.221 -0.048; F 0.186 2.001 -0.853; C -2.014 1.253 -0.292; H -2.523 0.650 0.459; H -2.373 2.281 -0.235; H -2.240 0.851 -1.288", "run_times": ["ωB97X-D3(BJ) relaxations of a neutral species, with its vibrations, and its single points in four functionals and with spin–orbit coupling, and its ions at that structure, its Hartree–Fock orbitals and its dipole in small fields, in PySCF (7 atoms): 297 s on 4 vCPUs (AMD EPYC).", "ωB97X-D3(BJ) single points of a neutral and its cation, with the neutral's Hartree–Fock orbitals and G0W0 levels, in PySCF (7 atoms): 18 s on 4 vCPUs (AMD EPYC)."]}